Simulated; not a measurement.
{"formula": "TiN", "space_group": "Fm-3m", "property": "relaxed structure and ground state", "method": {"name": "revPBE", "program": "dft", "in_general": "The crystal is relaxed with density functional theory in a plane-wave PAW code, using revPBE, a GGA functional, with spin. DFT starts from a learned potential's guess (PET-MAD or PET-OMat) where that lies near the starting structure, and from the starting structure too where the guess goes far. A few collinear magnetic orders are tried wherever a moment survives, and the relaxation keeps the starting symmetry unless such an order lowers it. All this is at 0 K, for perfectly ordered crystals, without zero-point energy, spin–orbit coupling, a Hubbard U or long-range dispersion forces."}, "structure": {"cell": {"a": 4.266}, "sites": [["Ti", "4a", 0, 0, 0], ["N", "4b", 0.5, 0.5, 0.5]], "relaxed_in": "revPBE", "starting_structure": "a measured one from the Crystallography Open Database", "before_relaxation": {"space_group": "Fm-3m", "cell": {"a": 4.238}, "sites": [["Ti", "4a", 0, 0, 0], ["N", "4b", 0.5, 0.5, 0.5]]}}, "values": {"volume_Å3_per_atom": 9.71, "density_g_per_cm3": 5.29, "formation_energy_eV_per_atom": -1.552, "band_gap_eV": 0.0, "magnetic_order": "none"}, "measured": ["Measured at an unlisted temperature: a = 4.238 Å (Acta Chemica Scandinavica, 1954; COD 1100036). The relaxed volume is 2.0% larger."], "notes_on_the_results": {"notes": ["Relaxed TiN: space group Fm-3m, 2 atoms in the primitive cell, 9.71 Å³ per atom, 5.29 g/cm³", "Neighbours: Ti has 6 N at 2.13 Å and 12 Ti at 3.02 Å [TiN₆ octahedron]. N has 6 Ti at 2.13 Å.", "Formation energy: −1.552 eV per atom, from hcp Ti (space group P6_3/mmc) and N₂ molecules.", "Magnetism: no moments. No lower state came from starting with parallel spins.", "Band gap (revPBE): none, so it is a metal. The density of states at the Fermi level, averaged over about 0.1 eV, is 0.43 per eV per atom."]}, "run_times": {"this_calculation": ["revPBE single point, 4 runs (2 atoms): from 1 s (432 k-points, spin-polarised) to 2 s (14×14×14 k-mesh, spin-polarised, light settings) on 4 vCPUs (Intel Xeon), summing to 7 s.", "revPBE relaxation, 2 runs (2 atoms): 3 s (22×22×22 k-mesh, 3 steps) and 11 s (17×17×17 k-mesh, 6 steps) on 4 vCPUs (Intel Xeon).", "revPBE single point with band energies (2 atoms, 13×13×13 k-mesh, bands at 332 k-points): 2 s on 4 vCPUs (Intel Xeon).", "Together these used 92 vCPU-seconds."]}}